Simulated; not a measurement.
{"formula": "ErYO2Br2", "space_group": "P4mm", "property": "band gap", "method": {"name": "HSE06, without phonons or spin–orbit coupling", "program": "our DFT code", "known_error": "In our tests on crystals other than halides to which it gave 4 to 6 eV, HSE06 missed 14 measured band gaps by 0.4 eV on average, nearly always too narrow, and 28 edges of absorption by as much, either way."}, "notes": ["Real 4f levels can lie within the gap, and absorb light below it.", "The remaining notes are on the crystal's structure and ground state.", "Er is calculated as trivalent, with its 4f electrons held in the core, so their moment and levels are left out. Its PAW file is pslibrary's, regenerated with an added f projector that was set by agreement with VASP."], "structure": {"cell": {"a": 3.803, "c": 8.241}, "sites": [["Er", "1a", 0, 0, 0], ["Y", "1b", 0.5, 0.5, 0.2718], ["O", "2c", 0.5, 0, 0.1333], ["Br", "1a", 0, 0, 0.4693], ["Br", "1b", 0.5, 0.5, 0.8024]], "relaxed_in": "r²SCAN+rVV10", "starting_structure": "a calculated one from the Open Quantum Materials Database"}, "values": {"band_gap_eV": 5.58, "gap_type": "direct", "valence_top_at": "Γ", "conduction_bottom_at": "Γ", "least_direct_gap_eV": 5.58}, "ground_state": {"method": "r²SCAN+rVV10", "program": "our DFT code", "energy_above_hull_meV_per_atom": 1, "band_gap_eV": 4.85, "magnetic_order_without_4f_moments": "none"}, "run_times": {"this_property": ["Our DFT code, HSE06 single point with band energies (6 atoms, 75 k-points, bands at 4 k-points): 37 s on 16 vCPUs (Intel Xeon)."]}}